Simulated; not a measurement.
{"formula": "CaCuSb", "space_group": "P6_3/mmc", "property": "Bader charges", "method": {"name": "r²SCAN, with Bader's analysis of the density", "program": "our DFT code", "known_error": "In our tests on over 100 crystals, our DFT code's and VASP's mean charges of an element differed by 0.01 e in the median, and by about 0.3 e at most, in perchlorates, where our DFT code's match a calculation with all the electrons."}, "notes": ["A Bader charge is not an oxidation state: in a salt it's usually smaller, and in an alloy it also counts how the atoms share the space.", "Our own script averages the atoms' charges, and gives any maximum of the density on a bond between two like atoms of a non-metal or metalloid to those atoms.", "Electrons between the atoms, as in an electride, count as an atom's unless the density has a maximum there.", "The values leave out spin–orbit coupling."], "caution": "The crystal's structure or ground state is in some doubt; see the notes after the results.", "values": {"mean_charges_e": {"Ca": 1.43, "Cu": -0.27, "Sb": -1.16}, "mean_basin_volumes_Å3": {"Ca": 14.5, "Cu": 19.3, "Sb": 36.3}}, "structure": {"cell": {"a": 4.431, "c": 8.24}, "sites": [["Ca", "2a", 0, 0, 0], ["Cu", "2c", "1/3", "2/3", 0.25], ["Sb", "2d", "1/3", "2/3", 0.75]], "relaxed_in": "r²SCAN", "starting_structure": "a measured one from the Crystallography Open Database"}, "ground_state": {"method": "r²SCAN", "program": "our DFT code", "energy_above_hull_meV_per_atom": 0, "magnetic_order": "none"}, "notes_on_the_results": {"notes": ["The remaining notes are on the crystal's structure and ground state.", "The ground state's bands, in r²SCAN, touch or overlap only slightly, and that functional can close a real gap.", "Spin–orbit coupling takes the ground state's density of states at the Fermi level from 0.02 to 0.06 per eV per atom."]}, "run_times": {"this_property": ["Our DFT code, r²SCAN single point with Bader charges (6 atoms, 726 k-points): 9 s on 4 vCPUs (AMD EPYC)."]}}